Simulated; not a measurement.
{"formula": "Si2(CN2)N2", "space_group": "Aea2", "property": "a calculation that gave no result", "of": {"calculation": "a search for hops in a learned potential", "settings": {"ion": "N", "by": "vacancy"}}, "method": {"name": "a search for hops in a learned potential, for the crystal as relaxed in r²SCAN", "program": "UPET 0.3.1, and the DFT code"}, "notes": ["The remaining notes are on the crystal's structure and ground state.", "The gap in r²SCAN is typically 20 to 30% too narrow, by our tests."], "structure": {"cell": {"a": 5.469, "b": 13.925, "c": 4.85}, "sites": [["Si", "8b", 0.0971, 0.2023, 0], ["C", "4a", 0, 0, 0.0489], ["N", "8b", 0.0286, 0.0856, 0.0551], ["N", "8b", 0.1257, 0.2281, 0.6543]], "relaxed_in": "r²SCAN", "starting_structure": "a calculated one from the Materials Project"}, "ground_state": {"method": "r²SCAN", "program": "dft", "energy_above_hull_meV_per_atom": 85, "magnetic_order": "none"}, "notes_on_the_results": {"notes": ["No barrier is given for N by vacancies, since the search in the learned potential failed to reach the saddle of a hop that may decide the barrier, and a second search, in PET-OMat, gave no sound path either. So DFT had no sound path to calculate. The search ran in the learned potential PET-MAD, in a supercell of 84 atoms that repeats every 10.9 Å, with the crystal's lattice held. The vacancy and its saddles were then relaxed again in a cell of 252 atoms (13.9 Å), whose energies are given. The potential has no notion of charge. The vacancy is lowest at N1. It is 2.32 eV higher at N2. Energies are counted from the vacancy's lowest form. The vacancy's lowest hops are one from N1 to N1, of 2.40 Å in the ab plane, with its saddle at 1.69 eV in the smaller cell; one from N1 to N2, of 2.78 Å, at 5.26 eV in the smaller cell; one from N1 to N2, of 2.77 Å, at 6.15 eV in the smaller cell; one from N1 to N2, of 3.56 Å, at 7.19 eV in the smaller cell. A saddle that is given only for the smaller cell couldn't be followed into the larger. Of 11 candidate hops, 4 were followed to a saddle. As the potential relaxes them, without DFT, the hops that it followed to a saddle cross the crystal in the ab plane at 6.15 eV, which is at best an upper limit. That figure doesn't count as a value. Halfway along, and roughly relaxed by the potential in the smaller cell, one hop whose saddle wasn't reached lies at 3.55 eV. The search broke down there, so that is no result. Its band had its highest image at 5.38 eV when given up, which is no result either. The search was then repeated with PET-OMat as the potential. As the potential relaxes them, without DFT, the hops that it followed to a saddle cross the crystal along a at 4.67 eV, which is at best an upper limit. That figure doesn't count as a value. Halfway along, and roughly relaxed by the potential in the smaller cell, one hop whose saddle wasn't reached lies at 3.25 eV. The search broke down there, so that is no result. Its band had its highest image at 11.04 eV when given up, which is no result either. Every barrier, place, length and energy here, but the perfect crystal's, comes from structures that the learned potential relaxed and DFT didn't. Fixed settings of the search for hops, unless a run says otherwise: BFGS relaxes the defect's forms to 0.015 eV/Å or for 150 steps, whichever comes first. A band starts with 5 to 9 images between its ends, and has springs of 1 eV/Å² and the improved tangent. FIRE moves it to 0.3 eV/Å or for 25 steps, and then, with its top image climbing and looser limits for the others, to 0.04 eV/Å or for 80 steps. A band that passes a resting place is split there. A top image that hasn't settled is then moved on its own, by BFGS. A hop is given up if its ends relax to other places, if over 0.12 eV/Å is left on its top image, or if an atom jumps over 2.2 Å between images. In a larger cell BFGS relaxes each form and saddle to 0.01 eV/Å or for 110 steps, with a saddle kept from moving along its band. Any band still running 120 minutes into the search is stopped, and so is any relaxation at 180 minutes. Within one search, any second potential only recalculates the energies, with no atom moved, and its figures aren't given here."]}, "run_times": {"this_calculation": ["The learned potential PET-MAD, relaxations and nudged elastic bands for a vacancy's hops (83 atoms, at least 4 paths, minima and saddles relaxed again with 251 atoms): 61 min on 16 vCPUs (Intel Xeon).", "The learned potential PET-OMat, relaxations and nudged elastic bands for a vacancy's hops (83 atoms, at least 4 paths, minima and saddles relaxed again with 251 atoms): 47 min on 16 vCPUs (Intel Xeon).", "Together these used 29 vCPU-hours."]}}